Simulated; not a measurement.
{"what": "Modifying a surface, as before an etch: added HBr, on bare bixbyite Y₂O₃(111)", "coverage": "3 HBr molecules in the cell, which is 1.5 per nm², or 3 for each (1×1) cell of the unreconstructed face", "series": "The coverage changes, through 1, 3, 6, 9, 12 and 18 in the cell.", "method": "Plane-wave PAW DFT in our DFT code, with a smooth cutoff centred on 570 eV, a Γ-centred 2×2 mesh, a dipole correction, and Gaussian smearing of 0.02 eV, extrapolated to zero. Slabs and gases were relaxed in r²SCAN+rVV10. RPBE, rev-vdW-DF2 and HSE06 are single points on the r²SCAN+rVV10 structures and lattice, and of those only rev-vdW-DF2 has dispersion. The cell keeps the untreated lattice, so a modified layer can be strained. Energies have no zero-point, thermal or spin–orbit terms, and none is a barrier. Each slab's energy had a search for lower electronic states, spin-polarised ones included (a lighter one in HSE06). Each gas is the lowest of a few shapes, in each functional's own lowest spin, which needn't be the measured ground state.", "starting_surface": "Y₄₈O₇₂, over 194.0 Å². The slab was cut from the bulk crystal, with 3 trilayers, of which the lowest is held. Its back is bare and relaxed.", "search": "Basin hopping with short anneals, on the learned potentials PET-MAD-XS and PET-MAD-S (1.6), which have no spin, tried 6,877 structures, with the added atoms on the surface, in its bonds and beneath it. The lowest structures with other added elements were also tried here, first on a learned potential. The surface's own atoms could move, but none was added or lost. A structure didn't count if a molecule had come off (but for a hydride that hydrogen bonds hold), if two like added atoms had bonded, if one lay among the held atoms, or if it stood over 6 Å above the starting top. DFT calculated 16 of them and relaxed 12, with PET-MAD-S choosing the optimiser's steps. The lowest in this cell needn't be the real surface's form, nor one that it can reach.", "known_errors": "This surface's values haven't been checked against measurements. On elemental metals, r²SCAN+rVV10 overbound 14 measured adatoms by a mean 12% of their bonds (0.41 eV), and RPBE erred by 5%. Against nine measured enthalpies of reactions among main-group gases, the bare electronic energies were off by a mean 2% (0.16 eV) in r²SCAN+rVV10, 8% in RPBE, 5% in rev-vdW-DF2 and 2% in HSE06. Against four of tungsten's fluorides, which also lack spin–orbit coupling, r²SCAN+rVV10 overbound by a mean 7% (0.9 eV). Removal energies haven't been checked against measurements, and aren't etch rates. They can jump by several eV between coverages, with how well the hole heals. Of about 1,600 whose remaining atoms another calculation also reached, a fifth were over 10% lower with the rest in its lowest known form. RPBE's removal energies can be far below the others'. In one test each on Si, TiN and HfO₂, relaxing the slabs in RPBE at its own volume raised them by 1, 5 and 19% (up to 0.65 eV), which closed under a fifth of that difference. A second search, twice as hard and from another seed, ended over 0.05 eV a cell above or below the first in 3 of 78 plain overlayers, and in 33 of 76 rebuilt layers. Those 33 differed by a median 3% of the mean reaction energy (0.04 eV), and four by over 10%. On the same structures and one k-point, VASP differed from our DFT code by a mean 0.7% in both 173 reaction energies (0.01 eV) and 100 removal energies (0.03 eV).", "lowest_structure_in_r²SCAN+rVV10": "The added atoms lie on the surface, and break none of its back bonds. Still whole: 0 of the 3 HBr.", "reaction_energies_eV (negative is downhill)": [{"reaction": "HBr(g) → HBr(surface, split or whole)", "mean_from_the_starting_surface": {"r²SCAN+rVV10": -3.53, "RPBE": -2.68, "rev-vdW-DF2": -3.18, "HSE06": -3.22}, "methods_on_its_sign": "they agree", "mean_from_1_to_3_in_the_cell": {"r²SCAN+rVV10": -3.46, "RPBE": -2.63, "rev-vdW-DF2": -3.12, "HSE06": -3.15}}], "taking_off_an_atom": {"about": "The energy to take one atom of the surface into the gas, alone or with ligands from within 5 Å. PET-MAD-S ranked up to 12 unlike atoms that have enough within that reach, mostly with only their own and the nearest others, and DFT relaxed what the easiest of those left behind. That had no further search, so each value is an upper bound on its reaction's energy in this cell. A lone atom was taken from a modified site. Bonds and moves are net changes, since a like atom can drop into the hole. Only these products were tried.", "from_this_surface": [{"leaves_as": "H₂O(g)", "its_unpaired_electrons_in_r²SCAN+rVV10": 0, "energy_eV": {"r²SCAN+rVV10": 3.51, "RPBE": 2.69, "rev-vdW-DF2": 3.22, "HSE06": 3.2}, "methods_on_the_sign": "they agree", "bonds_cut": {"Y–O": 3, "O–H": 1}, "its_ligands": "It had 1 of its 2 ligands, and took 1 from other atoms.", "atoms_tried": 3, "largest_move_of_the_rest_Å": 0.23}]}, "the_modified_layer": {"about": "All in r²SCAN+rVV10, as means over each group. For the surface's own atoms, two numbers are the values before and after the modification. Bonds are judged by distance. A back bond joins two of the starting surface's atoms, other than H and terminal groups, and counts as broken once it's 25% longer or another atom has gone into it. ICOHP (more negative for a stronger covalent bond, and not a bond energy) and the bond order ICOBI come from our DFT code's own, still provisional projection, and compare only between bonds of the same elements. Bader's charges are left out where their basins are in doubt. Löwdin's depend on the projection, and show only trends. An H on an anion can lie near enough to Y to count as bonded to it, here and in the removals, which is only a contact.", "added_atoms": [{"atoms": "3 Br, bonded to 3 Y", "height_over_those_Å": 2.08, "Bader_charge_e": -0.8, "Löwdin_charge_e": -0.4, "Br–Y": {"length_Å": 3.083, "range_Å": [2.95, 3.21], "ICOHP_eV": -1.89, "ICOBI": 0.3}}, {"atoms": "3 H, bonded to 1 O", "height_over_those_Å": 0.95, "Bader_charge_e": 0.57, "Löwdin_charge_e": 0.4, "H–O": {"length_Å": 0.961, "ICOHP_eV": -9.35, "ICOBI": 0.82}}], "lowest_and_highest_added_atom_over_the_starting_top_Å": [1.09, 1.14], "mean_distance_to_the_nearest_like_added_atom_Å": {"Br": 6.62, "H": 3.68}, "the_surface's_atoms": [{"atoms": "3 O, bonded to 1 H of the added atoms", "rise_Å": 0.19, "Bader_charge_e": [-1.44, -1.36], "change_of_Löwdin_charge_e": -0.01, "back_bonds_an_atom": {"before": 3.0, "kept": 3.0}, "kept_back_bonds": {"to": "Y", "length_Å": [2.198, 2.413], "ICOHP_eV": [-4.43, -2.66], "ICOBI": [0.621, 0.322]}}, {"atoms": "9 Y, bonded to 1 Br of the added atoms", "rise_Å": 0.08, "Bader_charge_e": [2.18, 2.21], "change_of_Löwdin_charge_e": -0.02, "back_bonds_an_atom": {"before": 5.0, "kept": 5.0}, "kept_back_bonds": {"to": "O", "length_Å": [2.231, 2.264], "ICOHP_eV": [-4.04, -3.73], "ICOBI": [0.555, 0.501]}}], "broken_back_bonds_in_the_cell": 0}, "levels_eV": {"about": "The edges are the highest filled and lowest empty levels on the mesh, from the vacuum over the top face. The whole slab's are often states of its untreated back, so the upper half's take only levels with a third or more of their weight above about the starting slab's middle, and can jump by 1 eV or more as a level crosses that share. They are a thin slab's, which may be surface states, and aren't the bulk's ionisation energy or electron affinity.", "edges": {"r²SCAN+rVV10": {"before": {"whole_slab": [-5.7, -2.19], "upper_half": [-5.7, -2.19]}, "after": {"whole_slab": [-6.01, -2.47], "upper_half": [-6.3, -1.83]}}, "HSE06": {"before": {"whole_slab": [-6.37, -1.99], "upper_half": [-6.37, -1.99]}, "after": {"whole_slab": [-6.68, -2.29], "upper_half": [-6.99, -1.64]}}}, "rise_of_the_vacuum_level_over_the_held_atoms'_potential": {"r²SCAN+rVV10": 0.32, "RPBE": 0.34, "rev-vdW-DF2": 0.27, "HSE06": 0.34}}, "other_structures": {"others_that_r²SCAN+rVV10_relaxed_to_within_0.01_to_0.2_eV_a_cell": 2, "some_with_other_sites_or_bonds (which needn't be the next lowest)": [{"r²SCAN+rVV10_energy_above_this_one_eV_a_cell": 0.95, "added_atoms": "3 Br bonded to 3 Y; 3 H bonded to 1 O. Broken bonds of the surface's own: 1. New ones: 2."}]}, "structure": {"about": "Relaxed in r²SCAN+rVV10, in Cartesian Å, and without its 62 deepest atoms.", "cell": [[14.966, 0.0, 0.0], [-7.483, 12.961, 0.0], [0.0, 0.0, 28.0]], "added": ["H -0.17 2.12 11.17", "H -5.57 12.05 11.17", "H 5.73 11.76 11.17", "Br 2.05 11.86 11.13", "Br -3.82 8.81 11.13", "Br 1.76 5.25 11.13"], "others": ["O -0.04 2.01 10.23", "O -5.72 11.99 10.23", "O 5.76 11.92 10.22", "O 3.82 1.95 9.71", "O 11.36 2.34 9.71", "O 7.26 8.67 9.71", "O 9.38 5.24 9.54", "O 7.32 2.21 9.54", "O 5.73 5.51 9.54", "O 4.03 8.57 9.53", "O -2.08 5.18 9.53", "O -1.96 12.17 9.53", "Y 9.11 9.76 9.22", "Y 1.95 3.01 9.22", "Y 11.38 0.19 9.22", "Y 7.65 6.57 9.19", "Y 9.35 3.04 9.19", "Y 5.44 3.34 9.19", "Y 11.22 6.49 9.08", "Y 3.73 6.47 9.08", "Y 0.01 12.96 9.08", "Y 7.48 12.96 9.00", "Y 5.61 9.88 8.91", "Y -3.88 12.88 8.91", "Y -1.74 3.16 8.91", "Y -0.26 6.27 8.85", "Y 2.17 9.60 8.85", "Y -1.93 10.04 8.85", "O -1.88 7.82 8.57", "O 0.23 10.68 8.57", "O 1.65 7.42 8.57", "O 3.41 4.32 8.30", "O 9.52 7.84 8.30", "O 9.51 0.79 8.30", "O 3.75 11.15 8.23", "O 0.29 4.13 8.23", "O -4.05 10.64 8.23", "O 7.59 10.99 8.02", "O 1.64 1.08 8.02", "O 13.20 0.88 8.02", "O 7.40 6.34 7.03", "O 5.77 3.24 7.03", "O 9.27 3.38 7.03", "O 3.96 6.72 6.85", "O 11.32 6.17 6.84", "O 7.16 0.07 6.84", "O 5.49 9.46 6.69", "O 4.02 0.02 6.69", "O 12.93 3.47 6.69", "O -0.27 6.47 6.62", "O -1.75 9.95 6.62", "O 2.00 9.49 6.62", "Y 0.27 10.92 6.23", "Y 1.83 7.26 6.23", "Y -2.11 7.73 6.23", "Y 9.39 7.29 6.19", "Y 3.95 4.49 6.19", "Y 9.09 1.18 6.19"]}, "run_times": ["r²SCAN+rVV10 relaxation of the starting surface in our DFT code, with other functionals' single points (120 atoms): 1,367 s on 16 vCPUs (Intel Xeon).", "r²SCAN+rVV10 relaxations of a gas in our DFT code, with other functionals' single points, 2 runs (2 to 3 atoms): 320 to 800 s each on 8 vCPUs (AMD EPYC).", "relaxations with the treatment undone, on the learned potential PET-MAD-S (1.6): 77 s on 16 vCPUs (AMD EPYC 9755).", "HSE06 single points in our DFT code, from r²SCAN+rVV10's states (120 atoms): 60 s on one H200.", "basin hopping on the learned potentials PET-MAD-XS and PET-MAD-S (1.6), 2 runs (126 atoms): 1,542 to 2,358 s each on 16 vCPUs (AMD EPYC, Intel Xeon).", "r²SCAN+rVV10 relaxations of a coverage's candidates in our DFT code, with other functionals' single points (126 atoms): 2,850 s on 16 vCPUs (AMD EPYC).", "relaxations with a learned potential, and not DFT (126 atoms): 1 s on one shared H100.", "r²SCAN+rVV10 relaxations of the surfaces that products leave behind, in our DFT code, with other functionals' single points (123 atoms): 1,594 s on 16 vCPUs (Intel Xeon).", "HSE06 single points in our DFT code, from r²SCAN+rVV10's states (126 atoms): 137 s on one H100."]}